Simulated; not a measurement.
{"formula": "NaScV2O7", "space_group": "C2", "property": "Bader charges", "method": {"name": "r²SCAN, with Bader's analysis of the density", "program": "our DFT code", "known_error": "In our tests on over 100 crystals, our DFT code's and VASP's mean charges of an element differed by 0.01 e in the median, and by about 0.3 e at most, in perchlorates, where our DFT code's match a calculation with all the electrons."}, "notes": ["A Bader charge is not an oxidation state: in a salt it's usually smaller, and in an alloy it also counts how the atoms share the space.", "Our own script averages the atoms' charges, and gives any maximum of the density on a bond between two like atoms of a non-metal or metalloid to those atoms.", "The remaining notes are on the crystal's structure and ground state.", "In a chromate or an alkali metal's vanadate, the gap in r²SCAN can be too wide, as four were by 15 to 23% in our tests."], "structure": {"cell": {"a": 7.244, "b": 8.673, "c": 4.872, "beta": 103.15}, "sites": [["Na", "2a", 0, 0, 0], ["Sc", "2a", 0, 0.6136, 0], ["V", "4c", 0.2104, 0.2757, 0.4147], ["O", "2b", 0, 0.2032, 0.5], ["O", "4c", 0.1221, 0.7914, 0.2827], ["O", "4c", 0.1667, 0.4471, 0.2503], ["O", "4c", 0.2283, 0.6444, 0.8054]], "relaxed_in": "r²SCAN", "starting_structure": "a calculated one from the Open Quantum Materials Database"}, "values": {"mean_charges_e": {"Na": 0.9, "Sc": 2.17, "V": 2.29, "O": -1.09}, "mean_basin_volumes_Å3": {"Na": 8.9, "Sc": 8.6, "V": 7.5, "O": 16.7}}, "ground_state": {"method": "r²SCAN", "program": "our DFT code", "energy_above_hull_meV_per_atom": 0, "magnetic_order": "none"}, "run_times": {"this_property": ["Our DFT code, r²SCAN single point with Bader charges (11 atoms, 288 k-points): 49 s on 4 vCPUs (Intel Xeon)."]}}